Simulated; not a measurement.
{"subject": "A step of wet etching: the Si–N bond of SiF₃–NHSiH₃, attacked in water by F⁻, with 1 further water molecule", "context": "The cluster is a free molecule that stands for one site of silicon nitride, with no lattice to hold it. The etchant is met in ammonium fluoride and buffered HF. Clusters and etchants are crossed systematically, so this needn't be a workable etch, and one step's rate isn't a film's etch rate.", "cluster_smiles": "F[Si:1](F)(F)[NH:2][SiH3]", "etchant_smiles": "[F-:3]", "numbered_atoms": "1 is the centre, 2 leaves it, and 3 or an atom like it attacks. Protons on N, O, S and halogens are free to move, so the names are of the starting forms.", "total_charge": -1, "method": {"search": "A learned potential (OrbMol-v2), with a correction for the solvent that we fitted to DFT, searched at random for the complexes, intermediates and saddles, with protons passing directly or by way of the other molecules. It kept only paths on which the named etchant breaks the named bond, though a water may bind the centre too, and which leave the cluster's other bonds whole. So an attack by another of the molecules, on another bond or on a capping group may be faster. Most of that search ran on a quicker network that we taught to copy the potential, which then refined the lowest. All structures are closed shells, so no path by way of radicals, or of the solid's own electrons and holes, was searched.", "structures_and_vibrations": "B3LYP-D4 in PySCF, in a C-PCM continuum of water with SMD's radii (but at least 2 Å for metals), then converged the lowest candidates, followed each saddle downhill to both its ends by relaxations in short steps, and gave the vibrations, by differences of its forces. Its basis is def2-SVP on H to F, and def2-TZVP on heavier atoms without the main groups' f functions, with diffuse functions on N, chalcogens and halogens. Every structure, vibration and energy here is from DFT or beyond. ", "energies": "Final energies are single points by PySCF, in the def2-TZVPD basis with density fitting, in SMD's continuum of water at 25 °C, with SMD18's radii for Br and I and at least 2 Å for each metal. Elements past Kr have def2's scalar-relativistic core potentials, and there is no other relativity, no spin–orbit coupling and no counterpoise correction. The second continuum is C-PCM, with 1.2 times the van der Waals radii (1.32 Å for H, and at least 2.4 Å for metals) and no surface tensions. The values in a vacuum are on the same structures. There most ions with two or more negative charges don't bind their last electrons, which only the basis holds in. CCSD(T) is a composite estimate of its basis limit in a vacuum, with ωB97M-V's solvation energy added: Hartree–Fock in quadruple zeta, MP2's correlation extrapolated from triple and quadruple zeta (both by PySCF), and Psi4's DLPNO-CCSD(T) less its local MP2 in triple zeta, with its normal cut-offs, but for a tight one on pairs and looser ones on triples. The bases are jun-cc-pV(n+d)Z for H, B to F and Al to Cl, cc-pwCVnZ for the d block, and aug-cc-pwCVnZ less its highest diffuse shell for the heavier p block, with core potentials from Cu on. The d block's outer cores and the heavier p block's d shells are correlated, and other cores are frozen. On 14 small reactions of ours, the local approximation was 0.014 eV (0.6% of their mean size) from canonical CCSD(T) on average, and at most 0.04 eV (3%), and bound every complex a little too weakly.", "charges_and_bond_orders": "Charges, Wiberg's bond orders (both in intrinsic atomic orbitals) and frontier levels are ωB97M-V's in SMD. Atoms are numbered by their lines in that point's own structure, and angles are in degrees.", "free_energies": "A free energy adds to each method's energy the zero-point and thermal terms of a rigid rotor and harmonic oscillator, with Grimme's free-rotor entropy for soft modes, at 1 mol/L. Each state is the lowest arrangement that was found for it, with no symmetry number or entropy of conformers, so values are for one bond. Changes of conformer and of hydrogen bonds, the moves of protons away from an intermediate's centre or within the reactants' and products' complexes, and a metal's uptake of water are all taken to be fast.", "barriers_and_rates": "The barrier is the largest rise in free energy along the path, from the separate reactants, their complex, or any intermediate that is reached before that rise's top. B3LYP-D4, with estimated thermal terms, judges which minima off the path are so reached. But where such a minimum seemed deep enough to raise the barrier, and its way in lay within about 30 kJ/mol of that top, ωB97M-V at 25 °C settles it for all methods. Every method's barrier is along the path that is lowest by ωB97M-V, which needn't be its own lowest. Rates are Eyring's, with no tunnelling or recrossing. The continuum is that of pure water at 25 °C at every temperature, which is a rough stand-in for a hot or concentrated bath, and its own entropy is counted in the energy. Bringing molecules together costs a gas's entropy here, so a barrier from the separate reactants probably grows too fast with temperature, by roughly 15 kJ/mol in 100 K, and these rates give no reliable activation energy."}, "known_errors": "These calculations missed their check against measurements, in every method. On 31 measured rates of molecules in water, ωB97M-V's barriers are 13 kJ/mol (17%) off on average, which is over a hundredfold in rate. It orders 49 of 53 clearly different pairs of molecules' rates rightly, but its differences are about as far off as the measured ones are large. Against 19 etch rates of Si, Ge and their compounds, each taken as one site's barrier, it's 27 kJ/mol (30%) off, and orders only 16 of 21 clear pairs rightly, so it doesn't predict selectivities. Its 22 activation energies are 30 kJ/mol (51%) too low on average. No molecule tested an oxidation, fluoride's attack on Si, or any bond of Si or Ge but Si–O, and nothing tested HfO₂, ZrO₂, a low-k film or any III–V compound but AlN. For Si–N bonds, ωB97M-V's barriers are 38 kJ/mol (40%) too low on average against six etch rates of silicon nitride, and they wrongly make it faster than silica in dilute HF. The continuum alone hydrates a small ion too weakly, so with few waters the separate reactants lie too high, by tens of kJ/mol where there are none, and the levels above them are too low. The barrier can still be much higher, with so little water to carry a proton or hydrate the group that leaves. In our own tests, three new searches in place of the one, with an earlier and less thorough way of following them up, moved 102 barriers by 4 kJ/mol (6%) on average, 13 of them by over 10, and by at most 26. Converging and vibrating the structures again in a triple-zeta basis on every atom moved 21 smaller cases' barriers by 1.2 kJ/mol (1.4%) on average, and by at most 4. The forces leave out the grid's response. Adding it, on a finer grid, moved 34 structures' free energies by 0.3 kJ/mol on average (0.4% of a typical barrier), and by at most 3.", "separate_reactants": {"about": "The zero of every level is the cluster alone at 1 mol/L, and the etchant together with its waters at 1 mol/L, each in the continuum.", "cluster": {"centre": "Si2", "centre's_charge": 2.09, "centre's_neighbours": [{"atoms": "Si2–N5", "group": "NH(Si), which leaves", "length_ang": 1.665, "bond_order": 0.86, "charge": -1.22, "hydrogen_bonds_accepted": 0}, {"atoms": "Si2–F1", "group": "F", "length_ang": 1.595, "bond_order": 0.65, "charge": -0.57, "hydrogen_bonds_accepted": 0, "angle_from_the_leaving_atom": 115}, {"atoms": "Si2–F3", "group": "F", "length_ang": 1.59, "bond_order": 0.65, "charge": -0.57, "hydrogen_bonds_accepted": 0, "angle_from_the_leaving_atom": 111}, {"atoms": "Si2–F4", "group": "F", "length_ang": 1.592, "bond_order": 0.65, "charge": -0.57, "hydrogen_bonds_accepted": 0, "angle_from_the_leaving_atom": 113}], "highest_filled_eV": -10.574, "lowest_empty_eV": 0.729, "imaginary_modes_counted_as_real_per_cm": ["52i"]}, "etchant_with_its_waters": {"molecules": "F⁻ + H₂O", "highest_filled_eV": -10.599}}, "mechanism": "associative: the centre takes a new group, and the bond breaks afterwards", "lowest_path_found": [{"point": "the reactants' complex", "molecules": "Si₂H₄NF₃ + F⁻ + H₂O", "free_energy_at_25_C_kJ_per_mol": {"ωB97M-V": 1.8, "PBE0-D3(BJ)": -0.5, "r²SCAN-D4": -4.7, "LC-ωPBE-D3(BJ)": 4.8, "CCSD(T)": 1.8, "ωB97M-V in C-PCM": 1.3}, "energy_without_thermal_terms_by_ωB97M-V_kJ_per_mol": -36.4, "centre": "Si2", "centre's_charge": 2.06, "centre's_neighbours": [{"atoms": "Si2–N5", "group": "NH(Si), which leaves", "length_ang": 1.652, "bond_order": 0.9, "charge": -1.26, "hydrogen_bonds_accepted": 0}, {"atoms": "Si2–F1", "group": "F", "length_ang": 1.599, "bond_order": 0.64, "charge": -0.57, "hydrogen_bonds_accepted": 0, "angle_from_the_leaving_atom": 114}, {"atoms": "Si2–F3", "group": "F", "length_ang": 1.6, "bond_order": 0.64, "charge": -0.58, "hydrogen_bonds_accepted": 0, "angle_from_the_leaving_atom": 115}, {"atoms": "Si2–F4", "group": "F", "length_ang": 1.597, "bond_order": 0.65, "charge": -0.57, "hydrogen_bonds_accepted": 0, "angle_from_the_leaving_atom": 112}], "imaginary_modes_counted_as_real_per_cm": ["14i"]}, {"point": "saddle 1", "what": "Between the two ends of its descents, Si2–F7 forms.", "unstable_mode_per_cm": "78i", "that_mode_mostly_changes": ["Si2–F7"], "free_energy_at_25_C_kJ_per_mol": {"ωB97M-V": 6.9, "PBE0-D3(BJ)": 9.2, "r²SCAN-D4": 2.4, "LC-ωPBE-D3(BJ)": 12.2, "CCSD(T)": 7.9, "ωB97M-V in C-PCM": 7.7}, "energy_without_thermal_terms_by_ωB97M-V_kJ_per_mol": -33.1, "centre": "Si2", "centre's_charge": 2.06, "centre's_neighbours": [{"atoms": "Si2–N5", "group": "NH(Si), which leaves", "length_ang": 1.661, "bond_order": 0.86, "charge": -1.24, "hydrogen_bonds_accepted": 0}, {"atoms": "Si2–F1", "group": "F", "length_ang": 1.597, "bond_order": 0.64, "charge": -0.57, "hydrogen_bonds_accepted": 0, "angle_from_the_leaving_atom": 116}, {"atoms": "Si2–F3", "group": "F", "length_ang": 1.597, "bond_order": 0.64, "charge": -0.57, "hydrogen_bonds_accepted": 0, "angle_from_the_leaving_atom": 117}, {"atoms": "Si2–F4", "group": "F", "length_ang": 1.603, "bond_order": 0.63, "charge": -0.58, "hydrogen_bonds_accepted": 0, "angle_from_the_leaving_atom": 110}, {"atoms": "Si2–F7", "group": "F", "length_ang": 2.857, "bond_order": 0.06, "charge": -0.79, "hydrogen_bonds_accepted": 2, "angle_from_the_leaving_atom": 66}]}, {"point": "intermediate 1", "what": "an adduct", "molecules": "Si₂H₄NF₄⁻ + H₂O", "free_energy_at_25_C_kJ_per_mol": {"ωB97M-V": -76.4, "PBE0-D3(BJ)": -68.9, "r²SCAN-D4": -77.6, "LC-ωPBE-D3(BJ)": -69.3, "CCSD(T)": -76.7, "ωB97M-V in C-PCM": -77.0}, "energy_without_thermal_terms_by_ωB97M-V_kJ_per_mol": -124.5, "centre": "Si2", "centre's_charge": 2.0, "centre's_neighbours": [{"atoms": "Si2–N5", "group": "NH(Si), which leaves", "length_ang": 1.715, "bond_order": 0.78, "charge": -1.2, "hydrogen_bonds_accepted": 0}, {"atoms": "Si2–F1", "group": "F", "length_ang": 1.642, "bond_order": 0.59, "charge": -0.61, "hydrogen_bonds_accepted": 0, "angle_from_the_leaving_atom": 124}, {"atoms": "Si2–F3", "group": "F", "length_ang": 1.694, "bond_order": 0.52, "charge": -0.65, "hydrogen_bonds_accepted": 0, "angle_from_the_leaving_atom": 93}, {"atoms": "Si2–F4", "group": "F", "length_ang": 1.643, "bond_order": 0.59, "charge": -0.61, "hydrogen_bonds_accepted": 0, "angle_from_the_leaving_atom": 124}, {"atoms": "Si2–F7", "group": "F", "length_ang": 1.735, "bond_order": 0.46, "charge": -0.62, "hydrogen_bonds_accepted": 1, "angle_from_the_leaving_atom": 90}]}, {"point": "saddle 2", "what": "Between the two ends of its descents, Si2–O8 forms and H14 moves from O8 to N5.", "unstable_mode_per_cm": "1327i", "that_mode_mostly_changes": ["N5–H14", "O8–H14"], "free_energy_at_25_C_kJ_per_mol": {"ωB97M-V": -5.9, "PBE0-D3(BJ)": -2.3, "r²SCAN-D4": -18.0, "LC-ωPBE-D3(BJ)": -2.1, "CCSD(T)": 2.3, "ωB97M-V in C-PCM": -9.2}, "energy_without_thermal_terms_by_ωB97M-V_kJ_per_mol": -58.4, "centre": "Si2", "centre's_charge": 1.97, "centre's_neighbours": [{"atoms": "Si2–N5", "group": "NH(Si), which leaves", "length_ang": 1.891, "bond_order": 0.49, "charge": -1.11, "hydrogen_bonds_accepted": 1}, {"atoms": "Si2–F1", "group": "F", "length_ang": 1.696, "bond_order": 0.49, "charge": -0.64, "hydrogen_bonds_accepted": 0, "angle_from_the_leaving_atom": 88}, {"atoms": "Si2–F3", "group": "F", "length_ang": 1.679, "bond_order": 0.54, "charge": -0.64, "hydrogen_bonds_accepted": 0, "angle_from_the_leaving_atom": 167}, {"atoms": "Si2–F4", "group": "F", "length_ang": 1.675, "bond_order": 0.54, "charge": -0.64, "hydrogen_bonds_accepted": 0, "angle_from_the_leaving_atom": 98}, {"atoms": "Si2–F7", "group": "F", "length_ang": 1.697, "bond_order": 0.51, "charge": -0.65, "hydrogen_bonds_accepted": 0, "angle_from_the_leaving_atom": 89}, {"atoms": "Si2–O8", "group": "OH₂", "length_ang": 1.945, "bond_order": 0.37, "charge": -0.82, "hydrogen_bonds_accepted": 0, "angle_from_the_leaving_atom": 76}], "other_changing_bonds": [{"atoms": "N5–H14", "length_ang": 1.348, "bond_order": 0.37}, {"atoms": "O8–H14", "length_ang": 1.188, "bond_order": 0.44}]}, {"point": "intermediate 2", "what": "an adduct", "molecules": "Si₂H₆NOF₄⁻", "free_energy_at_25_C_kJ_per_mol": {"ωB97M-V": -87.7, "PBE0-D3(BJ)": -74.8, "r²SCAN-D4": -88.6, "LC-ωPBE-D3(BJ)": -81.8, "CCSD(T)": -81.1, "ωB97M-V in C-PCM": -85.4}, "energy_without_thermal_terms_by_ωB97M-V_kJ_per_mol": -152.0, "centre": "Si2", "centre's_charge": 1.96, "centre's_neighbours": [{"atoms": "Si2–N5", "group": "NH₂(Si), which leaves", "length_ang": 2.013, "bond_order": 0.38, "charge": -0.94, "hydrogen_bonds_accepted": 0}, {"atoms": "Si2–F1", "group": "F", "length_ang": 1.695, "bond_order": 0.52, "charge": -0.65, "hydrogen_bonds_accepted": 0, "angle_from_the_leaving_atom": 176}, {"atoms": "Si2–F3", "group": "F", "length_ang": 1.72, "bond_order": 0.48, "charge": -0.64, "hydrogen_bonds_accepted": 0, "angle_from_the_leaving_atom": 88}, {"atoms": "Si2–F4", "group": "F", "length_ang": 1.711, "bond_order": 0.5, "charge": -0.66, "hydrogen_bonds_accepted": 0, "angle_from_the_leaving_atom": 85}, {"atoms": "Si2–F7", "group": "F", "length_ang": 1.698, "bond_order": 0.5, "charge": -0.66, "hydrogen_bonds_accepted": 0, "angle_from_the_leaving_atom": 87}, {"atoms": "Si2–O8", "group": "OH", "length_ang": 1.734, "bond_order": 0.6, "charge": -0.97, "hydrogen_bonds_accepted": 0, "angle_from_the_leaving_atom": 89}]}, {"point": "saddle 3", "what": "Between the two ends of its descents, Si2–N5 breaks.", "unstable_mode_per_cm": "66i", "that_mode_mostly_changes": ["Si2–N5"], "free_energy_at_25_C_kJ_per_mol": {"ωB97M-V": -70.7, "PBE0-D3(BJ)": -59.7, "r²SCAN-D4": -73.2, "LC-ωPBE-D3(BJ)": -61.6, "CCSD(T)": -67.8, "ωB97M-V in C-PCM": -74.0}, "energy_without_thermal_terms_by_ωB97M-V_kJ_per_mol": -121.8, "centre": "Si2", "centre's_charge": 2.03, "centre's_neighbours": [{"atoms": "Si2–N5", "group": "NH₂(Si), which leaves", "length_ang": 3.122, "bond_order": 0.05, "charge": -1.02, "hydrogen_bonds_accepted": 0}, {"atoms": "Si2–F1", "group": "F", "length_ang": 1.685, "bond_order": 0.52, "charge": -0.65, "hydrogen_bonds_accepted": 0, "angle_from_the_leaving_atom": 88}, {"atoms": "Si2–F3", "group": "F", "length_ang": 1.655, "bond_order": 0.57, "charge": -0.62, "hydrogen_bonds_accepted": 0, "angle_from_the_leaving_atom": 68}, {"atoms": "Si2–F4", "group": "F", "length_ang": 1.698, "bond_order": 0.52, "charge": -0.65, "hydrogen_bonds_accepted": 0, "angle_from_the_leaving_atom": 83}, {"atoms": "Si2–F7", "group": "F", "length_ang": 1.641, "bond_order": 0.57, "charge": -0.62, "hydrogen_bonds_accepted": 0, "angle_from_the_leaving_atom": 172}, {"atoms": "Si2–O8", "group": "OH", "length_ang": 1.676, "bond_order": 0.7, "charge": -0.92, "hydrogen_bonds_accepted": 0, "angle_from_the_leaving_atom": 77}]}, {"point": "the products' complex", "molecules": "SiHOF₄⁻ + SiH₅N", "free_energy_at_25_C_kJ_per_mol": {"ωB97M-V": -90.8, "PBE0-D3(BJ)": -84.6, "r²SCAN-D4": -96.1, "LC-ωPBE-D3(BJ)": -83.2, "CCSD(T)": -91.2, "ωB97M-V in C-PCM": -93.9}, "energy_without_thermal_terms_by_ωB97M-V_kJ_per_mol": -144.6, "centre": "Si2", "centre's_charge": 2.04, "centre's_neighbours": [{"atoms": "Si2–N5", "group": "NH₂(Si), which leaves", "length_ang": 3.936, "bond_order": 0, "charge": -1.01, "hydrogen_bonds_accepted": 1}, {"atoms": "Si2–F1", "group": "F", "length_ang": 1.698, "bond_order": 0.51, "charge": -0.66, "hydrogen_bonds_accepted": 0}, {"atoms": "Si2–F3", "group": "F", "length_ang": 1.646, "bond_order": 0.58, "charge": -0.61, "hydrogen_bonds_accepted": 0}, {"atoms": "Si2–F4", "group": "F", "length_ang": 1.703, "bond_order": 0.51, "charge": -0.65, "hydrogen_bonds_accepted": 0}, {"atoms": "Si2–F7", "group": "F", "length_ang": 1.646, "bond_order": 0.58, "charge": -0.61, "hydrogen_bonds_accepted": 0}, {"atoms": "Si2–O8", "group": "OH", "length_ang": 1.647, "bond_order": 0.75, "charge": -0.95, "hydrogen_bonds_accepted": 0}]}], "barrier": {"at_25_C_kJ_per_mol": {"ωB97M-V": 70.5, "PBE0-D3(BJ)": 66.6, "r²SCAN-D4": 59.6, "LC-ωPBE-D3(BJ)": 67.2, "CCSD(T)": 79.1, "ωB97M-V in C-PCM": 67.8}, "range_over_the_methods_kJ_per_mol": 19.5, "that_range_as_percent_of_ωB97M-V's_barrier": 28, "by_ωB97M-V_it_runs": "from intermediate 1 to saddle 2", "its_parts_by_ωB97M-V_kJ_per_mol": {"energy_in_a_vacuum": 93.1, "the_continuum": -27.0, "zero_point_energy": -4.6, "thermal_enthalpy": -6.5, "minus_T_times_entropy": 15.4}, "the_same_rise_by_the_structures'_B3LYP-D4_kJ_per_mol": 76.1}, "rates": [{"celsius": 25, "barrier_by_ωB97M-V_kJ_per_mol": 70.5, "log10_of_the_rate_per_second_with_1_mol_per_L_of_etchant": {"ωB97M-V": 0.4, "PBE0-D3(BJ)": 1.1, "r²SCAN-D4": 2.4, "LC-ωPBE-D3(BJ)": 1.0, "CCSD(T)": -1.1, "ωB97M-V in C-PCM": 0.9}}, {"celsius": 80, "barrier_by_ωB97M-V_kJ_per_mol": 72.6, "log10_of_the_rate_per_second_with_1_mol_per_L_of_etchant": {"ωB97M-V": 2.1, "PBE0-D3(BJ)": 2.7, "r²SCAN-D4": 3.7, "LC-ωPBE-D3(BJ)": 2.6, "CCSD(T)": 0.9, "ωB97M-V in C-PCM": 2.5}}], "another_path": {"mechanism": "associative: the centre takes a new group, and the bond breaks afterwards", "points": ["the reactants' complex", {"point": "saddle 4", "what": "Between the two ends of its descents, Si2–O8 forms and H14 moves from O8 to F7.", "unstable_mode_per_cm": "65i", "that_mode_mostly_changes": ["Si2–O8"], "free_energy_at_25_C_kJ_per_mol": {"ωB97M-V": 9.6, "PBE0-D3(BJ)": 10.9, "r²SCAN-D4": 3.5, "LC-ωPBE-D3(BJ)": 15.6, "CCSD(T)": 11.5, "ωB97M-V in C-PCM": 6.7}, "energy_without_thermal_terms_by_ωB97M-V_kJ_per_mol": -35.1, "centre": "Si2", "centre's_charge": 2.05, "centre's_neighbours": [{"atoms": "Si2–N5", "group": "NH(Si), which leaves", "length_ang": 1.661, "bond_order": 0.88, "charge": -1.24, "hydrogen_bonds_accepted": 0}, {"atoms": "Si2–F1", "group": "F", "length_ang": 1.61, "bond_order": 0.62, "charge": -0.58, "hydrogen_bonds_accepted": 0, "angle_from_the_leaving_atom": 107}, {"atoms": "Si2–F3", "group": "F", "length_ang": 1.597, "bond_order": 0.64, "charge": -0.57, "hydrogen_bonds_accepted": 0, "angle_from_the_leaving_atom": 118}, {"atoms": "Si2–F4", "group": "F", "length_ang": 1.598, "bond_order": 0.64, "charge": -0.57, "hydrogen_bonds_accepted": 0, "angle_from_the_leaving_atom": 118}, {"atoms": "Si2–O8", "group": "OH₂", "length_ang": 2.95, "bond_order": 0.07, "charge": -0.84, "hydrogen_bonds_accepted": 0, "angle_from_the_leaving_atom": 81}], "other_imaginary_modes_counted_as_real_per_cm": ["16i"]}, {"point": "intermediate 3", "what": "an adduct", "molecules": "Si₂H₅NOF₃⁻ + HF", "free_energy_at_25_C_kJ_per_mol": {"ωB97M-V": -49.1, "PBE0-D3(BJ)": -45.8, "r²SCAN-D4": -52.0, "LC-ωPBE-D3(BJ)": -45.9, "CCSD(T)": -47.3, "ωB97M-V in C-PCM": -56.6}, "energy_without_thermal_terms_by_ωB97M-V_kJ_per_mol": -100.6, "centre": "Si2", "centre's_charge": 1.97, "centre's_neighbours": [{"atoms": "Si2–N5", "group": "NH(Si), which leaves", "length_ang": 1.721, "bond_order": 0.76, "charge": -1.2, "hydrogen_bonds_accepted": 0}, {"atoms": "Si2–F1", "group": "F", "length_ang": 1.724, "bond_order": 0.47, "charge": -0.65, "hydrogen_bonds_accepted": 0, "angle_from_the_leaving_atom": 90}, {"atoms": "Si2–F3", "group": "F", "length_ang": 1.698, "bond_order": 0.5, "charge": -0.66, "hydrogen_bonds_accepted": 0, "angle_from_the_leaving_atom": 93}, {"atoms": "Si2–F4", "group": "F", "length_ang": 1.648, "bond_order": 0.58, "charge": -0.61, "hydrogen_bonds_accepted": 0, "angle_from_the_leaving_atom": 121}, {"atoms": "Si2–O8", "group": "OH", "length_ang": 1.699, "bond_order": 0.63, "charge": -0.84, "hydrogen_bonds_accepted": 1, "angle_from_the_leaving_atom": 125}]}, {"point": "saddle 5", "what": "Between the two ends of its descents, Si2–F7 forms and H13 moves from F7 to N5.", "unstable_mode_per_cm": "169i", "that_mode_mostly_changes": ["Si2–F7", "F7–H13"], "free_energy_at_25_C_kJ_per_mol": {"ωB97M-V": 1.4, "PBE0-D3(BJ)": 8.2, "r²SCAN-D4": -3.4, "LC-ωPBE-D3(BJ)": 4.1, "CCSD(T)": 10.0, "ωB97M-V in C-PCM": 0.6}, "energy_without_thermal_terms_by_ωB97M-V_kJ_per_mol": -56.3, "centre": "Si2", "centre's_charge": 1.98, "centre's_neighbours": [{"atoms": "Si2–N5", "group": "NH₂(Si), which leaves", "length_ang": 1.884, "bond_order": 0.49, "charge": -0.99, "hydrogen_bonds_accepted": 0}, {"atoms": "Si2–F1", "group": "F", "length_ang": 1.653, "bond_order": 0.58, "charge": -0.61, "hydrogen_bonds_accepted": 0, "angle_from_the_leaving_atom": 146}, {"atoms": "Si2–F3", "group": "F", "length_ang": 1.679, "bond_order": 0.52, "charge": -0.62, "hydrogen_bonds_accepted": 0, "angle_from_the_leaving_atom": 86}, {"atoms": "Si2–F4", "group": "F", "length_ang": 1.68, "bond_order": 0.53, "charge": -0.64, "hydrogen_bonds_accepted": 0, "angle_from_the_leaving_atom": 87}, {"atoms": "Si2–F7", "group": "F", "length_ang": 2.6, "bond_order": 0.12, "charge": -0.8, "hydrogen_bonds_accepted": 1, "angle_from_the_leaving_atom": 65}, {"atoms": "Si2–O8", "group": "OH", "length_ang": 1.664, "bond_order": 0.69, "charge": -0.94, "hydrogen_bonds_accepted": 0, "angle_from_the_leaving_atom": 106}], "other_changing_bonds": [{"atoms": "N5–H13", "length_ang": 1.08, "bond_order": 0.69}, {"atoms": "F7–H13", "length_ang": 1.513, "bond_order": 0.15}]}, "intermediate 2", "saddle 3", "the products' complex"], "barrier_at_25_C_kJ_per_mol": {"ωB97M-V": 86.0, "PBE0-D3(BJ)": 79.8, "r²SCAN-D4": 81.1, "LC-ωPBE-D3(BJ)": 84.9, "CCSD(T)": 88.3, "ωB97M-V in C-PCM": 83.7}}, "net_reaction": {"about": "That bond's reaction with the neutral reagent, between separate molecules in the continuum with no explicit water, each at 1 mol/L but for water, which is pure. Against eight measured equilibria, ωB97M-V's net reactions are 28 kJ/mol (109%) too favourable for the four in which HF replaces a borate's OH, and 6 (47%) off on average for the rest. Against the NBS tables (Wagman et al., J. Phys. Chem. Ref. Data 11, Suppl. 2, 1982), ωB97M-V in SMD hydrates a lone HF 14 kJ/mol (43%) too weakly, and a water 4 kJ/mol (16%) too strongly, which by itself makes the side with HF too high.", "smiles": "F + F[Si](F)(F)N[SiH3] >> F[Si](F)(F)F + N[SiH3]", "free_energy_at_25_C_kJ_per_mol": {"ωB97M-V": -42.2, "PBE0-D3(BJ)": -39.2, "r²SCAN-D4": -49.1, "LC-ωPBE-D3(BJ)": -36.0, "CCSD(T)": -45.0, "ωB97M-V in C-PCM": -45.2}, "energy_without_thermal_terms_by_ωB97M-V_kJ_per_mol": -36.1}, "other_saddles_or_held_points": {"about": "These are the structures' own B3LYP-D4 energies, with no thermal terms, above the reactants' complex. None is on the paths above.", "list": [{"between": ["intermediate 2", "an adduct"], "is_a_saddle": true, "energy_kJ_per_mol": -2.1, "changing_bonds_ang": ["Si–F 2.67"]}, {"between": ["intermediate 3", "an adduct"], "is_a_saddle": true, "energy_kJ_per_mol": 5.5, "changing_bonds_ang": ["N–H 2.14", "F–H 0.95"]}]}, "starts_in_the_search": 12328, "doubts": ["Some of these results are doubtful; see the notes after them."], "series": ["Si–NHSiH₃, with NH₂ or F on the centre, in which what changes is the number of F groups on the centre", "Si–NHSiH₃, with OH or F on the centre, in which what changes is the number of F groups on the centre", "SiF–NHSiH₃, with F or NHSiH₃ on the centre, in which what changes is the number of NHSiH₃ groups on the centre", "SiF₃ bound to N, in which what changes is the group that leaves", "SiF₃ bound to SiH₃ through a bridge, in which what changes is the bridge", "SiF₃–NHSiH₃ with each etchant"], "structures_ang": {"the separate cluster": ["F -2.493 -0.786 0.443", "Si -0.960 -1.150 0.191", "F -0.866 -1.523 -1.352", "F -0.737 -2.488 1.025", "N 0.131 0.044 0.590", "Si 0.981 1.204 -0.412", "H 0.312 0.137 1.595", "H 0.671 2.580 0.040", "H 0.517 0.998 -1.800", "H 2.444 0.985 -0.320"], "the reactants' complex": ["F -0.002 -0.970 -2.131", "Si 0.350 -1.267 -0.600", "F -0.815 -2.262 -0.140", "F 1.671 -2.164 -0.624", "N 0.529 0.089 0.327", "Si 1.789 0.608 1.401", "F -1.490 1.747 0.154", "O -3.070 0.203 -1.135", "H -0.292 0.777 0.263", "H 2.392 1.880 0.928", "H 2.835 -0.439 1.459", "H 1.246 0.841 2.763", "H -2.456 0.830 -0.644", "H -2.688 0.126 -2.021"], "saddle 1": ["F 0.387 -1.859 0.706", "Si 0.682 -0.725 -0.379", "F 2.079 -0.086 0.057", "F 1.036 -1.548 -1.709", "N -0.556 0.337 -0.695", "Si -1.508 0.706 -2.098", "F -0.116 0.852 1.864", "O 1.474 -0.171 3.552", "H -0.742 0.840 0.196", "H -2.948 0.465 -1.831", "H -1.343 2.130 -2.484", "H -1.056 -0.164 -3.207", "H 0.840 0.225 2.869", "H 1.773 -1.003 3.159"], "intermediate 1": ["F 0.670 0.200 2.673", "Si -0.318 0.451 1.385", "F -1.641 0.636 2.428", "F -0.418 2.037 0.968", "N -1.079 -0.810 0.507", "Si -0.472 -1.683 -0.859", "F 1.071 0.316 0.354", "O 1.642 1.853 -1.856", "H -2.011 -1.072 0.822", "H 0.767 -2.447 -0.563", "H -0.196 -0.815 -2.032", "H -1.528 -2.655 -1.248", "H 1.432 1.338 -1.052", "H 2.080 2.651 -1.526"], "saddle 2": ["F -1.743 -0.184 -0.317", "Si -0.375 -1.185 -0.272", "F -1.349 -2.547 -0.149", "F -0.262 -1.230 -1.943", "N 0.674 0.362 0.019", "Si 0.176 1.968 -0.446", "F 1.014 -2.141 -0.082", "O -0.395 -0.939 1.658", "H 1.671 0.190 -0.126", "H 1.355 2.868 -0.343", "H -0.333 2.039 -1.840", "H -0.877 2.469 0.469", "H 0.139 -1.595 2.133", "H 0.305 -0.075 1.240"], "intermediate 2": ["F 1.329 -0.458 -2.629", "Si 0.382 -0.023 -1.293", "F 1.208 -1.136 -0.273", "F -0.745 -1.256 -1.665", "N -0.838 0.380 0.257", "Si -0.490 -0.446 1.812", "F -0.538 1.086 -2.191", "O 1.417 1.269 -0.780", "H -1.795 0.167 -0.047", "H -1.491 0.032 2.797", "H -0.650 -1.900 1.629", "H 0.858 -0.058 2.266", "H 2.171 0.946 -0.271", "H -0.818 1.397 0.387"], "saddle 3": ["F -1.515 1.217 -1.707", "Si 0.044 0.586 -1.813", "F 0.609 2.035 -1.246", "F 1.626 -0.013 -1.666", "N 0.174 0.631 1.306", "Si -0.224 -0.906 1.971", "F 0.125 0.726 -3.446", "O -0.584 -0.911 -1.398", "H 1.144 0.943 1.304", "H -0.034 -1.033 3.447", "H 0.636 -1.936 1.338", "H -1.654 -1.181 1.692", "H 0.100 -1.580 -1.255", "H -0.445 1.423 1.470"], "the products' complex": ["F -1.781 -0.392 3.258", "Si -1.635 -0.121 1.589", "F -2.627 1.183 1.746", "F -1.613 0.144 -0.093", "N 1.672 0.386 -0.484", "Si 1.006 -0.138 -2.010", "F -2.361 -1.574 1.318", "O 0.001 0.011 1.728", "H 1.937 1.373 -0.443", "H 2.030 -0.269 -3.085", "H 0.383 -1.469 -1.824", "H 0.008 0.863 -2.446", "H 2.467 -0.160 -0.142", "H 0.513 0.165 0.888"], "saddle 4": ["F -0.075 1.148 -2.372", "Si -0.711 0.273 -1.180", "F -1.215 -1.045 -1.929", "F -2.027 1.093 -0.795", "N 0.469 0.105 -0.024", "Si 2.091 0.741 -0.049", "F -0.081 -1.312 2.185", "O -2.201 -1.313 0.811", "H 0.256 -0.455 0.846", "H 2.094 2.218 -0.203", "H 2.715 0.375 1.242", "H 2.892 0.171 -1.162", "H -2.796 -0.651 1.191", "H -1.412 -1.348 1.439"], "intermediate 3": ["F -0.667 0.268 -1.516", "Si 0.281 0.816 -0.185", "F 1.166 1.429 1.129", "F 1.072 1.846 -1.201", "N 0.863 -0.784 0.068", "Si 0.480 -2.206 -0.835", "F -1.478 2.622 2.646", "O -1.122 1.465 0.518", "H 1.507 -0.909 0.846", "H -0.964 -2.560 -0.797", "H 1.237 -3.329 -0.218", "H 0.879 -2.124 -2.264", "H -1.940 1.316 0.021", "H -1.313 2.150 1.786"], "saddle 5": ["F -0.342 2.761 -0.465", "Si -0.131 1.247 0.165", "F 1.094 0.969 -0.949", "F -1.593 1.393 0.979", "N -0.522 -0.588 0.000", "Si 0.789 -1.767 -0.336", "F -1.671 0.612 -1.832", "O 0.889 1.397 1.470", "H -1.136 -0.895 0.762", "H 0.261 -3.096 0.051", "H 1.088 -1.738 -1.779", "H 1.974 -1.440 0.482", "H -1.151 -0.426 -0.863", "H 0.451 1.571 2.315"]}, "notes_on_the_results": {"doubts": ["Another path's highest level is nearly as low, and its barrier differs by over 10 kJ/mol. Which of the two is taken is uncertain."]}, "run_times": ["search by a learned potential (OrbMol-v2) plus a model of solvation (14 atoms): 834 s on 16 vCPUs (Intel Xeon).", "convergence of saddles, with the descents to their ends, by B3LYP-D4 in C-PCM water, in PySCF, 8 runs (14 atoms): 114 to 400 s each on 4 vCPUs (AMD EPYC, Intel Xeon).", "relaxation of the lowest candidates by B3LYP-D4 in C-PCM water, in PySCF, 11 runs (2 to 14 atoms): 12 to 389 s each on 4 vCPUs (AMD EPYC, Intel Xeon).", "vibrations by B3LYP-D4 in C-PCM water, in PySCF, 10 runs (14 atoms): 124 to 205 s each on 16 vCPUs (AMD EPYC, Intel Xeon).", "def2-TZVPD single points in PySCF, in four functionals in SMD water, and in ωB97M-V also in C-PCM and a vacuum, 17 runs (2 to 14 atoms): 11 to 285 s each on 4 vCPUs (AMD EPYC, Intel Xeon).", "search by a learned potential (OrbMol-v2) plus a model of solvation, 5 runs (2 to 10 atoms): 11 to 213 s each on 4 vCPUs (AMD EPYC, Intel Xeon).", "vibrations by B3LYP-D4 in C-PCM water, in PySCF, 5 runs (2 to 10 atoms): 7 to 110 s each on 4 vCPUs (AMD EPYC)."]}